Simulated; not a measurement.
{"material": "amorphous HfO₂", "defect": "O vacancy", "method": "These results are calculated by density functional theory, in the hybrid HSE06 unless a key names another functional. The film is modelled by 6 periodic cells, with no surface, which were chosen from 12 for a low energy and a wide gap. First the learned potential PET-MAD-S 1.6 quenched them from the melt at about 70 K/ps, with springs to keep hot anions from pairing. r²SCAN then aged each by keeping whichever of over 100 local disturbances lowered it, and r²SCAN+rVV10 relaxed it to zero stress. Plain r²SCAN then relaxed its atoms once more. Each site is a random O atom of a cell. The film only relaxes about the defect, and isn't melted or annealed with it. The search can move the defect by a bond or more, and to another place at each charge. Our plane-wave PAW DFT code relaxed each charge at fixed volume and spin, first in r²SCAN (500 eV) from distorted starts and from the neighbouring charges' structures, and then in HSE06 (450 eV) from the best of those, at Γ. Spin–orbit coupling and zero-point motion are left out. Charged cells have Kumagai and Oba's correction, and vertical levels that of Gake et al., both in our own code, with the film's dielectric constants from perturbation theory in r²SCAN, at Γ in one to three of its cells.", "known_error": "In our tests, mostly on vacancies, H and main-group guests in oxides and nitrides, a site's thermodynamic level in HSE06 moved by 0.05 eV in VASP at the same structures (root mean square), by 0.2 in a cell four times as large, and by 0.2 with 60% more starts, which moved a mean of six sites by 0.1. Most hardly moved, and a few by 1 eV or more. Those starts moved HSE06's vertical levels by 0.4 eV, and formation energies in both HSE06 and r²SCAN by 0.2, apart from two sites in Si₃N₄. Where we compared them, HSE06's gaps of such cells lay from about 1.5 eV under measured ones (SiO₂ and AlN) to about 1 over (Nb₂O₅), so whether a level near an edge is in a real film's gap isn't settled.", "check_against_measurements": "In HSE06, eleven vertical levels in amorphous oxides were 0.9 eV from measured absorption, photoemission and detrapping energies (root mean square), which misses our bar of 0.6, though an absorption also has the attraction that these leave out. The error in a change was 1.2 eV, against 2.1 for predicting none. HSE06's thermodynamic levels in two silicate glasses failed against redox potentials in melts: under 80% of pairs were in order, and changes were worse than predicting none. A melt compensates each charge and these cells don't, and the errors follow the defect's charge, by about 1 eV for each unit.", "definitions": "A level is the Fermi level at which two relaxed charges are equal in energy, whatever barrier lies between them. A vertical level keeps the atoms of its first charge, and has no attraction between electron and hole. Each method's edges are its own highest filled and lowest empty levels of the same cell with nothing added. They can be tail states, and they and the film's own traps can lie on the miscoordinated atoms that a fast quench leaves. U is the level at which a charge gains an electron less that at which it loses one. It is given only at sites where every carrier is on or beside the defect, so its mean needn't be the difference of the mean levels. A carrier counts as spread if under about half of it lies in a sphere of 15 atoms' volume. So small a cell can't hold a shallow, hydrogen-like state. A state with no unpaired electron is spin-restricted. Each method has its own state of each charge, which is the lowest that it found, except that one with a spread carrier has to be 0.7 eV lower to count, and one with a carrier trapped elsewhere 0.5 eV. Charges that weren't tried can be lower, as the film itself can trap further carriers. A bond is any contact within 0.45 Å of the covalent radii's sum that no third atom bridges at over 80°. Formation energies have the Fermi level at the method's own valence edge, and exchange atoms with O₂ molecules. They leave out what the glass itself gained, where undoing the defect shows a gain. That as first relaxed is of the vacancy where it was made, with no search. An atom's spin or share is that in its Voronoi cell.", "charges_tried": ["+2", "+1", "0", "−1", "−2"], "site": "7 of 12", "place_angstrom": [7.63, 1.1, 8.89], "bonds_of_the_O_that_was_there_in_r2scan": "Hf at 1.97, Hf at 2.08, Hf at 2.15 Å", "the_host_cells_atoms_by_number_of_bonds_in_r2scan": {"Hf": {"6": 14, "7": 14, "8": 8}, "O": {"2": 1, "3": 41, "4": 29, "5": 1}}, "structure_before_relaxing_made_from_the_r2scan_host": {"lattice_angstrom": [[10.566, 0.143, -0.157], [0.142, 10.863, -0.103], [-0.16, -0.101, 11.085]], "positions_angstrom": {"Hf1": [2.83, 9.88, 4.2], "Hf2": [1.1, 7.46, 5.82], "Hf3": [1.39, 3.92, 6.67], "Hf4": [3.85, 0.9, 6.82], "Hf5": [7.63, 8.93, 0.02], "Hf6": [0.51, 0.97, 2.54], "Hf7": [5.43, 5.91, 0.82], "Hf8": [6.88, 2.79, 9.57], "Hf9": [0.2, 3.37, 9.79], "Hf10": [7.76, 5.95, 9.0], "Hf11": [4.7, 8.28, 9.58], "Hf12": [6.27, 1.46, 5.02], "Hf13": [2.4, 4.17, 1.29], "Hf14": [4.3, 10.54, 1.34], "Hf15": [9.91, 8.02, 3.05], "Hf16": [9.15, 10.54, 5.29], "Hf17": [3.37, 2.3, 9.87], "Hf18": [4.66, 7.24, 6.59], "Hf19": [7.89, 0.35, 2.36], "Hf20": [9.37, 0.56, 10.02], "Hf21": [6.86, 10.21, 8.13], "Hf22": [10.09, 8.23, 8.78], "Hf23": [8.76, 3.55, 6.16], "Hf24": [6.33, 8.5, 3.11], "Hf25": [0.06, 4.59, 3.46], "Hf26": [2.98, 2.38, 4.25], "Hf27": [1.3, 10.69, 7.79], "Hf28": [5.25, 2.62, 1.64], "Hf29": [8.43, 3.65, 1.19], "Hf30": [0.07, 6.25, 0.44], "Hf31": [7.87, 7.48, 5.91], "Hf32": [2.57, 5.91, 9.0], "Hf33": [5.49, 4.24, 6.86], "Hf34": [1.37, 9.25, 11.39], "Hf35": [6.95, 5.21, 3.91], "Hf36": [3.57, 5.76, 3.68], "O37": [3.37, 9.23, 10.92], "O38": [9.57, 8.49, 5.09], "O39": [4.22, 0.54, 4.81], "O40": [8.63, 4.25, 3.15], "O41": [2.27, 2.12, 6.36], "O42": [9.65, 5.28, 9.69], "O43": [1.65, 5.54, 2.61], "O44": [7.4, 4.0, 7.93], "O45": [3.64, 5.94, 1.58], "O46": [0.39, 12.24, 8.94], "O47": [6.81, 3.52, 5.24], "O48": [5.11, 5.43, 5.17], "O49": [10.19, 3.73, 7.6], "O50": [8.99, 2.66, 10.37], "O51": [10.46, 3.65, 5.08], "O52": [4.62, 2.68, 5.79], "O53": [3.1, 7.26, 5.18], "O54": [4.35, 1.15, 11.2], "O55": [5.33, 8.9, 7.7], "O56": [0.48, 11.11, 0.58], "O57": [2.15, -0.59, 2.12], "O58": [1.9, 2.61, -0.04], "O59": [2.14, 3.74, 8.69], "O60": [1.23, 8.68, 4.12], "O61": [7.28, 10.46, 4.15], "O62": [7.04, 4.73, 10.56], "O63": [3.84, 1.41, 2.5], "O64": [6.16, 7.8, 1.01], "O65": [2.97, 0.69, 8.67], "O66": [1.38, 2.88, 2.81], "O67": [6.01, 9.84, 10.01], "O68": [10.43, 4.32, 0.96], "O69": [8.49, 10.78, 0.35], "O70": [8.93, 7.05, 7.67], "O71": [0.64, 8.7, 7.35], "O72": [0.51, 8.13, 1.46], "O73": [8.61, 9.6, 9.19], "O74": [5.5, 6.5, 3.01], "O75": [8.98, 7.48, 10.52], "O76": [10.68, 6.4, 4.44], "O77": [6.57, 1.85, 3.04], "O78": [4.28, 3.85, 0.23], "O79": [2.4, 4.37, 4.91], "O80": [1.57, 5.08, 10.73], "O81": [3.95, 5.31, 7.51], "O82": [3.97, 3.81, 2.96], "O83": [7.83, 7.12, 3.82], "O84": [8.25, 5.44, 5.61], "O85": [5.99, 8.08, 5.23], "O86": [9.84, 10.76, 3.3], "O87": [0.06, 11.17, 6.43], "O88": [6.11, -0.6, 1.78], "O89": [9.62, 6.34, 2.04], "O90": [6.39, 6.3, 7.3], "O91": [4.21, 6.37, 10.19], "O92": [3.28, 7.69, 8.19], "O93": [6.61, 7.43, 9.67], "O94": [6.91, 2.36, 0.45], "O95": [5.85, 0.65, 6.95], "O96": [9.22, 1.97, 2.02], "O97": [1.09, 7.4, 10.07], "O98": [8.2, 1.56, 5.74], "O99": [6.47, 4.42, 1.95], "O100": [8.0, 9.49, 6.66], "O101": [0.52, 9.84, 9.56], "O102": [8.29, 8.94, 2.13], "O103": [1.32, 5.94, 7.26], "O104": [1.69, 0.76, 4.18], "O105": [2.78, 10.13, 6.31], "O106": [4.37, 9.18, 3.05], "O107": [5.03, 2.86, 8.65]}}, "gap_in_hse06_ev": 5.63, "gap_in_r2scan_ev": 4.49, "levels": [{"charges": "+2/+1", "above_valence_edge_in_hse06_ev": 4.28, "below_conduction_edge_in_hse06_ev": 1.35, "above_valence_edge_in_r2scan_ev": 3.45}, {"charges": "+1/0", "above_valence_edge_in_hse06_ev": 4.31, "below_conduction_edge_in_hse06_ev": 1.33, "above_valence_edge_in_r2scan_ev": 3.52}, {"charges": "0/−1", "above_valence_edge_in_hse06_ev": 5.1, "below_conduction_edge_in_hse06_ev": 0.53, "above_valence_edge_in_r2scan_ev": 4.25}, {"charges": "−1/−2", "above_valence_edge_in_hse06_ev": 5.15, "below_conduction_edge_in_hse06_ev": 0.49, "above_valence_edge_in_r2scan_ev": 4.32}], "vertical_levels": [{"from_charge": "+2", "to_charge": "+1", "above_valence_edge_in_hse06_ev": 5.39, "below_conduction_edge_in_hse06_ev": 0.24}, {"from_charge": "+1", "to_charge": "+2", "above_valence_edge_in_hse06_ev": 3.03, "below_conduction_edge_in_hse06_ev": 2.6}, {"from_charge": "+1", "to_charge": "0", "above_valence_edge_in_hse06_ev": 5.5, "below_conduction_edge_in_hse06_ev": 0.13}, {"from_charge": "0", "to_charge": "+1", "above_valence_edge_in_hse06_ev": 3.03, "below_conduction_edge_in_hse06_ev": 2.6}, {"from_charge": "−1", "to_charge": "0", "above_valence_edge_in_hse06_ev": 3.81, "below_conduction_edge_in_hse06_ev": 1.82}, {"from_charge": "−2", "to_charge": "−1", "above_valence_edge_in_hse06_ev": 4.16, "below_conduction_edge_in_hse06_ev": 1.47}], "u_by_charge_in_hse06_ev": {"+1": 0.03, "0": 0.8, "−1": 0.04}, "neutral_formation_energy_as_first_relaxed_in_hse06_ev": 6.53, "neutral_formation_energy_as_first_relaxed_in_r2scan_ev": 6.79, "states_in_hse06": [{"charge": "+2", "unpaired_electrons": 0, "lowest_of_the_charges_tried_at_fermi_levels": "below 4.28 eV", "formation_energy_in_hse06_ev": -2.43, "formation_energy_in_r2scan_ev": -0.56, "correction_included_in_hse06_ev": 0.22, "O_atoms_that_moved_over_1.2_angstrom_and_may_have_moved_the_defect": 2, "unpaired_electrons_tried_in_either_method": [0], "starts": {"HSE06": 1, "r²SCAN": 11}, "largest_force_ev_per_angstrom": 0.019, "relaxed_positions_of_atoms_that_moved_over_0.15_angstrom": {"Hf9": [0.21, 3.62, 9.85], "Hf20": [9.23, 0.5, 10.15], "Hf27": [1.46, 10.37, 7.68], "O42": [9.72, 5.45, 9.6], "O46": [-1.27, 13.29, 10.27], "O49": [10.24, 3.48, 7.69], "O50": [7.6, 1.07, 8.92], "O62": [7.18, 4.67, 10.54], "O65": [2.83, 0.72, 8.62], "O71": [0.68, 8.53, 7.39], "O87": [0.0, 11.14, 6.78], "O101": [0.46, 10.04, 9.49]}}, {"charge": "+1", "unpaired_electrons": 1, "carriers": "on or beside the defect", "lowest_of_the_charges_tried_at_fermi_levels": "above 4.28 eV and below 4.31 eV", "formation_energy_in_hse06_ev": 1.85, "formation_energy_in_r2scan_ev": 2.89, "correction_included_in_hse06_ev": 0.02, "O_atoms_that_moved_over_1.2_angstrom_and_may_have_moved_the_defect": 2, "atoms_with_most_spin": [{"atom": "Hf20", "spin": 0.24, "from_where_the_vacancy_was_made_angstrom": 2.1, "bonds": "O at 2.00, O at 2.11, O at 2.12, O at 2.13, O at 2.15, O at 2.17 Å"}, {"atom": "Hf9", "spin": 0.21, "from_where_the_vacancy_was_made_angstrom": 4.1, "bonds": "O at 2.04, O at 2.10, O at 2.11, O at 2.14, O at 2.26, O at 2.30, O at 2.42 Å"}, {"atom": "Hf27", "spin": 0.12, "from_where_the_vacancy_was_made_angstrom": 4.6, "bonds": "O at 1.88, O at 2.06, O at 2.06, O at 2.08, O at 2.13 Å"}], "unpaired_electrons_tried_in_either_method": [1], "starts": {"HSE06": 1, "r²SCAN": 21}, "largest_force_ev_per_angstrom": 0.043, "relaxed_positions_of_atoms_that_moved_over_0.15_angstrom": {"Hf27": [1.39, 10.51, 7.71], "O46": [-1.4, 13.36, 10.36], "O49": [10.21, 3.56, 7.66], "O50": [7.62, 1.09, 8.9], "O87": [-0.03, 11.17, 6.68]}}, {"charge": "0", "unpaired_electrons": 0, "carriers": "on or beside the defect", "lowest_of_the_charges_tried_at_fermi_levels": "above 4.31 eV and below 5.10 eV", "formation_energy_in_hse06_ev": 6.16, "formation_energy_in_r2scan_ev": 6.41, "O_atoms_that_moved_over_1.2_angstrom_and_may_have_moved_the_defect": 1, "other_minima": [{"uncorrected_energy_over_this_in_hse06_ev": 0.37, "unpaired_electrons": 0}, {"uncorrected_energy_over_this_in_hse06_ev": 0.65, "unpaired_electrons": 2}], "unpaired_electrons_tried_in_either_method": [0, 2], "starts": {"HSE06": 3, "r²SCAN": 32}, "largest_force_ev_per_angstrom": 0.014, "relaxed_positions_of_atoms_that_moved_over_0.15_angstrom": {"O67": [7.73, 11.95, 8.82]}}, {"charge": "−1", "unpaired_electrons": 1, "carriers": "on or beside the defect", "lowest_of_the_charges_tried_at_fermi_levels": "above 5.10 eV and below 5.15 eV", "formation_energy_in_hse06_ev": 11.26, "formation_energy_in_r2scan_ev": 10.66, "correction_included_in_hse06_ev": 0.14, "O_atoms_that_moved_over_1.2_angstrom_and_may_have_moved_the_defect": 1, "atoms_with_most_spin": [{"atom": "Hf8", "spin": 0.39, "from_where_the_vacancy_was_made_angstrom": 2.0, "bonds": "O at 1.98, O at 2.09, O at 2.17, O at 2.17, O at 2.18, O at 2.42 Å"}, {"atom": "Hf17", "spin": 0.18, "from_where_the_vacancy_was_made_angstrom": 4.4, "bonds": "O at 2.03, O at 2.06, O at 2.08, O at 2.12, O at 2.17, O at 2.32 Å"}], "unpaired_electrons_tried_in_either_method": [1], "starts": {"HSE06": 1, "r²SCAN": 28}, "largest_force_ev_per_angstrom": 0.01, "relaxed_positions_of_atoms_that_moved_over_0.15_angstrom": {"O67": [7.71, 11.95, 8.85], "O107": [4.93, 2.91, 8.39]}}, {"charge": "−2", "unpaired_electrons": 0, "carriers": "on or beside the defect", "lowest_of_the_charges_tried_at_fermi_levels": "above 5.15 eV", "formation_energy_in_hse06_ev": 16.41, "formation_energy_in_r2scan_ev": 14.98, "correction_included_in_hse06_ev": 0.42, "O_atoms_that_moved_over_1.2_angstrom_and_may_have_moved_the_defect": 1, "unpaired_electrons_tried_in_either_method": [0], "starts": {"HSE06": 1, "r²SCAN": 29}, "largest_force_ev_per_angstrom": 0.039, "relaxed_positions_of_atoms_that_moved_over_0.15_angstrom": {"Hf8": [6.68, 2.76, 9.63], "Hf17": [3.57, 2.35, 9.86], "Hf28": [5.28, 2.59, 1.47], "O54": [4.15, 1.02, 11.24], "O67": [7.69, 11.94, 8.88], "O78": [4.18, 3.96, 0.3], "O94": [7.06, 2.2, 0.55], "O107": [4.91, 2.85, 8.32]}}]}